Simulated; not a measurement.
{"step": "Ni(tmeda)Cl2* + BH2* → Ni(tmeda)Cl* + BH2Cl*", "abbreviations": {"tmeda": "tetramethylethylenediamine, C6H16N2"}, "face": "Ni(111)", "about": "Part of a network of reactions for the thermal atomic layer deposition of Ni on itself. The slab was cut from the crystal at rev-vdW-DF2's lattice (a = 3.497 Å), and is 6.1 Å thick, with its lowest 50% of atoms held. It's a magnet in rev-vdW-DF2, with up to 0.7 μB on an atom, and the learned potentials that proposed its structures take no spin. In rev-vdW-DF2's tests of this slab with Cl, CO and an adatom, a finer k-mesh than the energies' moved an energy of adsorption by up to 0.01 eV (0.8%), a wider cell (where the site was the same) by 0.007 eV (0.4%), and more held layers by 0.01 eV (0.6%), where the percentages are of those energies' mean size. r²SCAN+rVV10 makes the clean slab a stronger magnet than rev-vdW-DF2 does (0.81 μB an atom against 0.65), and can stand apart on it: counted from CH₄ and H₂, it puts a C atom 0.48 eV higher, against at most 0.13 on the pure metals without spin.", "method": "Plane-wave PAW DFT in our DFT code. rev-vdW-DF2 made the structures and vibrations, from starts that learned potentials proposed, and r²SCAN+rVV10, optB88-vdW and RPBE are single points on those structures. optB88-vdW is close kin to rev-vdW-DF2, so their agreement shows little, and RPBE has no dispersion, so it binds large fragments too weakly. A star marks what is adsorbed. Each fragment is alone in its cell on a clean face, where a film that grows is crowded and rough. Energies are electronic, with no zero-point energy unless they say so. The slab is Ni100, with its lowest 50 atoms held, in a cell of 1.32 nm² by 25 Å, with a dipole correction. Its k-mesh is 2×2 shifted for structures and 2×2 shifted for energies, which are extrapolated from a Gaussian smearing of 0.2 eV. Each energy had a search for lower electronic states. rev-vdW-DF2's also tested for a magnet, and the other methods have spin only where it found one. Wavenumbers are with the slab held still, so by the reduced mass the stretch of a bond to one of its atoms is too low, by up to about half where that atom is much the lighter. Reactants and products are each at their lowest found, and apart, from runs that aren't among those timed here. For a metal complex that any cycle doses, a whole silane, H2, O2, O3 and N2O, that is only among the forms in which it lands from the gas. Atoms count as bonded within 1.22 times the sum of their covalent radii plus 0.1 Å, and hollows of different stacking aren't told apart.", "search": "The learned potential PET-MAD began 36 scans and 80 guesses with the bonds half made, and refined the lowest. Another learned potential climbed from 32 copies of the lowest tops. A second search began from a low pose of Ni(tmeda)Cl2* that DFT had relaxed. DFT tried 1 of the lowest paths, and a lower one may exist. Moves between sites and conformers are taken to be faster than the step. One calculator jumped between all these structures, which is the likely cause of any warning on its trajectory's energy.", "known_errors": ["Against 15 barriers of small molecules on Ru, Rh, Ir and NiAl, derived from measurements (three are those of functionals that match molecular beams, one of them RPBE), the mean absolute error was 0.41 eV (46% of the mean size) in rev-vdW-DF2, 0.50 (55%) in r²SCAN+rVV10, 0.35 (39%) in optB88-vdW and 0.16 (18%) in RPBE. On average rev-vdW-DF2 put the 7 from the gas 0.56 eV (77%) too low, the 5 splittings on the surface 0.29 eV (31%) too low and the 3 recombinations 0.28 eV (22%) too high. In rev-vdW-DF2, 29 differences between them of over 0.2 eV (0.87 on average) were 58% off, and 86% had the right sign. So rev-vdW-DF2 missed our pass mark (0.2 eV and 25%, with differences under 50% off and 85% right in sign). RPBE met it. Trends between faces are barely tested. No measured case had a halogen, a precursor or a large ligand, or was on Mo or a silicide.", "In all 26 whole reactions that were checked against tabulated enthalpies (of metal halides, carbonyls and RuO₄), all four methods put the way from the gaseous precursor to the film too far uphill, by a mean 1.6 to 1.9 eV a molecule (47% to 57% of the mean size). Their spread doesn't show this error, and how it's shared among the steps is unknown.", "A random 162 steps were searched again on PET-MAD alone, about three times as hard and from another seed. In rev-vdW-DF2 its top was over 0.1 eV lower (about 14% of a typical barrier) in 24, and that much higher in 11. Only 10 of the lower ones were converged saddles that lead to the products, and those were at most 0.5 eV lower.", "As a test of the program alone, VASP made r²SCAN+rVV10 single points on the same structures for 1099 steps of smaller fragments without spin. Its barriers differed from our DFT code's by a mean 0.004 eV (0.6% of their mean size), and by at most 0.03."], "outcome": "On the lowest proposed path DFT couldn't converge this step's saddle, so the barrier is only an estimate, which may be too high or too low. The top is no stationary point: DFT relaxed it with its reacting coordinates held where PET-MAD's path was highest, and with springs on any other bond within the adsorbate that was about to part. ", "reaction_energy_eV": {"rev-vdW-DF2": -0.78, "r²SCAN+rVV10": -0.73, "optB88-vdW": -0.73, "RPBE": -0.7, "range": "0.08 eV, 11% of their mean size (0.05 eV without RPBE)", "signs": "agree"}, "in_rev-vdW-DF2": {"apart": {"Ni(tmeda)Cl2*": "Ni to 1 Ni; Cl to 1 Ni; Cl to 2 Ni", "BH2*": "B to 3 Ni; H to 1 Ni", "Ni(tmeda)Cl*": "Ni to 3 Ni; Cl to 1 Ni", "BH2Cl*": "B to 3 Ni; H to 1 Ni (×2); Cl to 1 Ni"}, "at_the_top": {"bonds_to_the_slab_Å": {"Cl26–Ni(s)": [2.29, 2.35, 2.6], "Cl27–Ni(s)": [2.33, 2.36], "B28–Ni(s)": [1.96, 1.97, 2.06], "H29–Ni(s)": [1.64]}, "own_bonds_Å": {"Ni1–N6": 2.18, "C2–N6": 1.48, "N6–C7": 1.48, "N6–C11": 1.48, "C11–C14": 1.52, "Ni1–N17": 2.09, "C14–N17": 1.48, "N17–C18": 1.48, "N17–C22": 1.48, "Ni1–Cl26": 2.33, "Ni1–Cl27": 2.43, "Ni1–H29": 1.77, "B28–H29": 1.39, "B28–H30": 1.21}, "bader_charge_e": -0.39, "bader_charges_e": {"Ni1": 0.68, "C2": 0.29, "N6": -0.93, "C7": 0.31, "C11": 0.31, "C14": 0.31, "N17": -0.94, "C18": 0.3, "C22": 0.28, "Cl26": -0.53, "Cl27": -0.54, "B28": 0.72}, "work_function_eV": {"clean": 5.34, "with_it": 3.19}, "d_band_centre_of_the_bonded_atoms_when_clean_eV": -1.46, "moment_of_the_cell_μB": {"clean": 64.57, "with_it": 64.12}, "largest_move_of_a_slab_atom_Å": 0.08, "structure_Å": "Ni1 0.00 0.00 2.97; C2 -0.85 -2.54 4.47; H3 -1.89 -2.31 4.19; H4 -0.85 -3.17 5.38; H5 -0.39 -3.08 3.64; N6 -0.11 -1.28 4.73; C7 1.25 -1.62 5.20; H8 1.75 -2.26 4.46; H9 1.84 -0.71 5.34; H10 1.19 -2.17 6.17; C11 -0.81 -0.46 5.74; H12 -1.30 -1.11 6.49; H13 -0.07 0.15 6.27; C14 -1.84 0.43 5.07; H15 -2.38 1.04 5.83; H16 -2.59 -0.17 4.53; N17 -1.19 1.31 4.07; C18 -0.38 2.36 4.73; H19 0.01 3.04 3.97; H20 -0.99 2.92 5.46; H21 0.48 1.91 5.25; C22 -2.24 1.99 3.27; H23 -1.77 2.61 2.50; H24 -2.87 2.63 3.92; H25 -2.88 1.24 2.78; Cl26 1.17 -1.71 1.92; Cl27 1.42 1.74 2.05; B28 -2.20 -1.16 1.43; H29 -1.21 -0.23 1.70; H30 -2.66 -1.44 2.51; Ni(s) 0.19 -2.57 0.04; Ni(s) 2.71 -2.55 0.00; Ni(s) 1.47 -0.40 -0.01; Ni(s) 2.70 1.78 0.07; Ni(s) 0.19 1.81 0.07; Ni(s) -2.29 -2.54 0.03; Ni(s) -3.52 -0.39 0.05; Ni(s) -1.06 -0.33 0.07"}}, "notes": ["Ni(tmeda)Cl2* is taken as it lands from the gas, with no full bond from its Ni to the slab. A form with one may be much lower, and may be the one in which it lands on another face.", "Whatever has over nine atoms other than H is in a wider cell than the rest. Each energy is taken against its own cell's clean slab."], "run_times": ["a search for a fragment's poses with the learned potential PET-MAD (127 atoms): 1,421 s on 16 vCPUs (Intel Xeon).", "a search for a step's saddles with the learned potential PET-MAD, 2 runs (130 atoms): 9,051 to 10,065 s each on 16 vCPUs (Intel Xeon).", "rev-vdW-DF2 search for a saddle and its ends in our DFT code, with the learned potential PET-MAD choosing the steps, 2 runs (130 atoms): 3,107 to 3,685 s each on 16 vCPUs (AMD EPYC).", "rev-vdW-DF2 relaxation of a slab in our DFT code (100 atoms): 535 s on 16 vCPUs (Intel Xeon).", "rev-vdW-DF2 single point on a slab in our DFT code, with a search for lower electronic states, 3 runs (100 to 130 atoms): 339 to 577 s each on 16 vCPUs (AMD EPYC, Intel Xeon).", "r²SCAN+rVV10 single point on a slab in our DFT code, with a search for lower electronic states, 2 runs (100 to 130 atoms): 732 to 1,446 s each on 16 vCPUs (Intel Xeon).", "optB88-vdW single point on a slab in our DFT code, with a search for lower electronic states, 2 runs (100 to 130 atoms): 526 to 645 s each on 16 vCPUs (Intel Xeon).", "RPBE single point on a slab in our DFT code, with a search for lower electronic states, 2 runs (100 to 130 atoms): 389 to 1,132 s each on 16 vCPUs (Intel Xeon).", "searches for saddles and their ends with a learned potential, and not DFT (130 atoms): 40 s on one shared H100.", "rev-vdW-DF2 force constants of an adsorbate by finite differences in our DFT code, 5 runs (130 atoms): 1,431 to 4,992 s each on 16 vCPUs (AMD EPYC, Intel Xeon)."]}